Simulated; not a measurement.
{"formula": "Sr2Cu2In", "space_group": "Cmmm", "property": "electric field gradients and quadrupole couplings", "method": {"name": "r²SCAN", "program": "dft", "known_error": "In our tests on 74 crystals, 83 quadrupole couplings of various elements lay typically 10% from the measured ones, and within 25% four times in five, though small ones can be far off."}, "notes": ["The gradients are for atoms at rest. Vzz is the tensor's principal value of largest size. A coupling is the size of eQVzz/h, for the isotope's tabulated quadrupole moment Q (Stone, IAEA, INDC(NDS)-0833, 2021).", "Spin–orbit coupling is left out, which can move the gradients at and beside In. In our tests it moved some heavy elements' by next to nothing, and Bi's in Bi₂Se₃ by over half."], "caution": "Some of these results are doubtful; see the notes after them.", "values": {"sites": {"Sr": {"Vzz_1e21_V_per_m2": -2.35, "asymmetry": 0.5, "isotope": "87Sr", "quadrupole_coupling_size_MHz": 17.3, "highest_NQR_line_MHz": 2.83}, "Cu": {"Vzz_1e21_V_per_m2": 5.13, "asymmetry": 0.24, "Vzz_axis": "along c", "isotope": "63Cu", "quadrupole_coupling_size_MHz": 27.3, "highest_NQR_line_MHz": 13.8}, "In": {"Vzz_1e21_V_per_m2": -7.99, "asymmetry": 0.08, "isotope": "115In", "quadrupole_coupling_size_MHz": 149, "highest_NQR_line_MHz": 24.8}}}, "structure": {"cell": {"a": 4.174, "b": 14.755, "c": 4.233}, "sites": [["Sr", "4i", 0, 0.1299, 0], ["Cu", "4j", 0, 0.2955, 0.5], ["In", "2c", 0.5, 0, 0.5]], "relaxed_in": "r²SCAN", "starting_structure": "a calculated one from the Alexandria database"}, "ground_state": {"method": "r²SCAN", "program": "dft", "energy_above_hull_meV_per_atom": 66, "magnetic_order": "none"}, "notes_on_the_results": {"notes": ["By Löwdin's projections, Cu's d orbitals hold 9.78 electrons, and dxy + dx²−y² − (dxz + dyz)/2 − dz² is 0.00, with z along the axis of Vzz. These counts move charge from anions to cations, so they compare only between sites with like neighbours, and to about 0.03 electron. A positive imbalance makes Vzz more positive, but uneven p orbitals, which aren't counted, often outweigh it.", "At Sr and In, a coarser mesh of k-points may change the gradient by up to a quarter, or by 0.04 × 10²¹ V/m² where it is small.", "The remaining notes are on the crystal's structure and ground state.", "Another structure of this formula, one from Alexandria in space group Immm, lies 13 meV per atom below the crystal."]}, "run_times": {"this_property": ["r²SCAN single point with electric field gradients (5 atoms, 3,234 k-points): 17 s on 16 vCPUs (AMD EPYC).", "r²SCAN single point with electric field gradients (5 atoms, 1,500 k-points): 29 s on 4 vCPUs (AMD EPYC).", "r²SCAN single point (5 atoms, 672 k-points): 21 s on 4 vCPUs (AMD EPYC).", "Together these used 7.9 vCPU-minutes."]}}